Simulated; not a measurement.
{"formula": "YSi", "space_group": "Cmcm", "property": "Bader charges", "method": {"name": "r²SCAN, with Bader's analysis of the density", "program": "our DFT code", "known_error": "In our tests on over 100 crystals, our DFT code's and VASP's mean charges of an element differed by 0.01 e in the median, and by about 0.3 e at most, in perchlorates, where our DFT code's match a calculation with all the electrons."}, "notes": ["A Bader charge is not an oxidation state: in a salt it's usually smaller, and in an alloy it also counts how the atoms share the space.", "Our own script averages the atoms' charges, and gives any maximum of the density on a bond between two like atoms of a non-metal or metalloid to those atoms.", "Electrons between the atoms, as in an electride, count as an atom's unless the density has a maximum there."], "values": {"mean_charges_e": {"Y": 1.51, "Si": -1.51}, "mean_basin_volumes_Å3": {"Y": 16.8, "Si": 26.7}}, "structure": {"cell": {"a": 4.287, "b": 10.561, "c": 3.84}, "sites": [["Y", "4c", 0, 0.1404, 0.25], ["Si", "4c", 0, 0.4244, 0.25]], "relaxed_in": "r²SCAN", "starting_structure": "a calculated one from the Materials Project"}, "ground_state": {"method": "r²SCAN", "program": "our DFT code", "energy_above_hull_meV_per_atom": 0, "magnetic_order": "none"}, "run_times": {"this_property": ["Our DFT code, r²SCAN single point with Bader charges (4 atoms, 2,496 k-points): 20 s on 4 vCPUs (Intel Xeon)."]}}